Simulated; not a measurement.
{"formula": "MnFeZn2", "space_group": "P4mm", "property": "magnetocrystalline anisotropy and orbital moments", "method": {"name": "r²SCAN with spin–orbit coupling, in the projected form, by second variation, summed by tetrahedra", "program": "dft", "known_error": "On 20 ferromagnetic metals in our tests, given their measured structures and orders, it had the measured easy direction for 16 and the anisotropy constant within a factor of two for 10, but another order can reverse its sign. r²SCAN has no unique form for spins that can tilt. On 60 random magnets with small cells, in the DFT code but with smearing, older PAW data and coarser k-meshes, the spin–orbit part in its multicollinear form, which we trust less, differed from the projected form's by a median of 21%, and had the other sign for 6. In the projected form, second variation came within 10% of self-consistent runs for 56 of the 58 of those that had both."}, "notes": ["These values belong to the calculated collinear order, which may well not be the real one, and another order would have others.", "The anisotropy is for 0 K, and includes the dipolar energy. We haven't tested the orbital moments against measurements.", "An element's sites are numbered as they come in the structure.", "The remaining notes are on the crystal's structure and ground state.", "r²SCAN puts the magnetic metals Cr, Fe and Co too low in energy beside many of their compounds, so one that has been made can seem unstable, most of all where that element is among its competing phases.", "r²SCAN can give a metal moments that are too large, or that the real one lacks, and can choose the wrong order."], "caution": "The crystal's structure or ground state is in some doubt; see the notes after the results.", "structure": {"cell": {"a": 2.633, "c": 7.805}, "sites": [["Mn", "1a", 0, 0, 0], ["Fe", "1b", 0.5, 0.5, 0.2469], ["Zn", "1a", 0, 0, 0.4884], ["Zn", "1b", 0.5, 0.5, 0.7426]], "relaxed_in": "r²SCAN", "starting_structure": "a calculated one from the Alexandria database"}, "values": {"anisotropy_constant_MJ_per_m3": -0.98, "anisotropy_energy_meV_per_magnetic_atom": -0.17, "easy_plane_at_right_angles_to": "c", "direction_is_clear_of_the_k_point_error": true, "field_that_turns_it_out_of_the_plane_T": 1.8, "spin_magnetisation_T": 1.38, "orbital_moments_μB": {"spins along c": {"Mn": 0.003, "Fe": 0.05}, "spins along a": {"Mn": 0.007, "Fe": 0.055}}}, "ground_state": {"method": "r²SCAN", "program": "dft", "energy_above_hull_meV_per_atom": 70, "magnetic_order": "ferromagnetic", "kind_of_order_is_decided_in_this_method": false}, "notes_on_the_results": {"notes": ["Spin–orbit coupling is added to the collinear state by second variation. In r²SCAN the spin moments within atomic spheres are Mn 3.69, Fe 2.90, Zn1 −0.06, Zn2 −0.05 μB. The magnetic atoms are taken to be those of Mn and Fe.", "The spins lie in the plane at right angles to c. Along c they cost 0.166 meV per magnetic atom more, so K = −0.98 MJ/m³, to within about 0.02 from the k-points and how they are summed.", "In meV per magnetic atom, the energy along a less that along c is made of −0.053 from spin–orbit coupling in second variation with smearing, +0.003 from removing the smearing and −0.116 from the dipolar fields between the atoms (without a sample's shape). Half the change in each element's spin–orbit energy is Mn −0.044, Fe −0.013, Zn +0.004. That splits what two elements cause together equally between them, and would add up to the first part if second order were exact.", "Orbital moments are means over a site's atoms, projected on orthogonalised (Löwdin) atomic orbitals, in second variation, and positive where parallel to the atom's spin.", "As a magnet it has no easy axis, and so no magnetic hardness.", "The dipolar part is summed over the spin density of the run without spin–orbit coupling. It leaves out each atom's field on itself, taking an atom to be all the points that lie nearest to it. With touching spheres as the atoms, it would be −0.115 meV per magnetic atom, in place of −0.116.", "In its projected form, r²SCAN sees the spin density only along the direction that is being tested, so a tilt of the spins away from that direction has no exchange field.", "The finest k-mesh has 7,840 points. The directions' energies are summed on it by tetrahedra, which have no smearing but converge more slowly with the k-mesh. The density, the spin and orbital moments and the elements' shares have a Gaussian smearing of 0.1 eV. The PAW data and the cutoff, of 561 eV, are the defaults of the DFT code.", "The remaining notes are on the crystal's structure and ground state.", "The magnetic order is undecided, since the lowest states are too close to rank with confidence."]}, "run_times": {"this_property": ["r²SCAN single point (4 atoms, 980 k-points, spin-polarised): 35 s on 4 vCPUs (Intel Xeon).", "NumPy and SciPy, dipolar sum over the spin density: 2 s on 4 vCPUs (Intel Xeon).", "r²SCAN single point with force-theorem magnetic anisotropy, continued from the converged state (4 atoms, 980 k-points, 7,840-point k-mesh for the non-self-consistent bands, spin-polarised): 4.3 min on 4 vCPUs (Intel Xeon).", "Together these used 20 vCPU-minutes."]}}